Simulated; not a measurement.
{"formula": "La2InSn8", "space_group": "P4/mmm", "property": "Bader charges", "method": {"name": "r²SCAN, with Bader's analysis of the density", "program": "our DFT code", "known_error": "In our tests on over 100 crystals, our DFT code's and VASP's mean charges of an element differed by 0.01 e in the median, and by about 0.3 e at most, in perchlorates, where our DFT code's match a calculation with all the electrons."}, "notes": ["Sites are numbered by element in the order of the structure's list, and are given only where an element's atoms differ by 0.05 e or more.", "A Bader charge is not an oxidation state: in a salt it's usually smaller, and in an alloy it also counts how the atoms share the space.", "Our own script averages the atoms' charges, and gives any maximum of the density on a bond between two like atoms of a non-metal or metalloid to those atoms.", "Electrons between the atoms, as in an electride, count as an atom's unless the density has a maximum there.", "The values leave out spin–orbit coupling.", "The remaining notes are on the crystal's structure and ground state.", "r²SCAN puts grey tin, the reference for Sn, about 0.1 eV per atom too far below white tin, the metal (against the real difference in Mehl et al., arXiv:2010.07168). So a metal's formation energy can be about 0.1 eV too high for each Sn atom, as our fit to measured intermetallics also finds, with a wide scatter. That changes its energy above the hull only where elemental Sn is a competing phase."], "structure": {"cell": {"a": 4.65, "c": 14.713}, "sites": [["La", "2g", 0, 0, 0.3381], ["In", "1a", 0, 0, 0], ["Sn", "2e", 0, 0.5, 0.5], ["Sn", "2h", 0.5, 0.5, 0.3147], ["Sn", "4i", 0, 0.5, 0.1533]], "relaxed_in": "r²SCAN", "starting_structure": "a calculated one from the Alexandria database"}, "values": {"mean_charges_e": {"La": 1.31, "In": 0.24, "Sn": -0.36}, "charges_of_unlike_sites_e": {"Sn1": -0.51, "Sn2": -0.48, "Sn3": -0.22}, "mean_basin_volumes_Å3": {"La": 23.1, "In": 28.4, "Sn": 30.4}}, "ground_state": {"method": "r²SCAN", "program": "our DFT code", "energy_above_hull_meV_per_atom": 88, "magnetic_order": "none"}, "run_times": {"this_property": ["Our DFT code, r²SCAN single point with Bader charges (11 atoms, 288 k-points): 31 s on 4 vCPUs (AMD EPYC)."]}}